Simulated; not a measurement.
{"series": "XPS lines: N in place of O at the interface, for orthorhombic Hf₀.₅Zr₀.₅O₂ between electrodes, by the electrode", "what_changes": "the electrode. The atom with the hole differs too, as each member says", "about": "These values are gathered from the members' own records, and the series may have further members that aren't given here. A pair of members is compared in the methods that have both. The methods disagree on it if two put it in opposite orders, each by more than any stated margin, and it's otherwise too close to tell if one is within that margin. Signs are counted likewise. A percentage is null where the mean size is within the margin. Agreement between methods doesn't show that they're right.", "quantities": [{"quantity": "the change that the defect makes in an atom's Hf 4f binding energy, in eV", "methods_and_checks": ["XPS binding energies by ΔSCF in VASP 6.6.1, with plane waves to 420 eV and PAW potentials, in the meta-GGA r²SCAN, the meta-GGA LAK and the GGA PBEsol, each self-consistent. A binding energy is the total energy with one core electron taken from one atom, less the ground state's, with the atoms held. The valence electrons relax about the hole. The hole is spherical and has no spin, and the other core electrons are frozen, so there are no multiplets, spin–orbit splittings, satellites or widths. The structures were relaxed beforehand in our DFT code's r²SCAN. The runs have the one k-point (¼, ¼, 0), 0.2 eV of Gaussian smearing and no spin. The electron goes to the Fermi level, so the cell stays neutral. The hole's periodic images are removed by this study's own model of a Gaussian charge between grounded plates, with the oxide's calculated optical permittivity. The metal's electrons screen the hole, partly on its own atom, whose gain is counted in the bands within about 1 eV of the Fermi level. Holes are made only in the metal and within about 5.5 Å of it, since in so small a cell a further one and its images can pull the oxide's conduction band down to the Fermi level. The defect has the lowest form that a search found near its site, from starts that were built by rule or proposed by learned potentials. It's named as it was built, and its bonds show what it became. Only a few of the added and near atoms have a hole. Most near ones were picked for a bond to an added atom or for the largest change of their potential in our DFT code, so they aren't typical. The Fermi level sets its charge. Its own images are removed by that model too, with the static permittivity and a charge that is fitted to the far atoms' levels. Each binding energy is calculated as a difference from the same line in a gas. A shift uses no measured value. Against measurements, this study's HSE06 values (r²SCAN's at metals) were off on average by 0.32 eV (28.4%) in 55 shifts of atoms at interfaces or defects (with the right sign in 50 of the 51 of 0.3 eV or more), 0.33 eV (12.1%) in 16 shifts between layers (with the right sign in 16 of the 16 of 0.3 eV or more) and 0.42 eV (42% of a typical shift of 1 eV) in 38 lines counted from another element's or from a metal's Fermi level. Our marks are 25% with nine right signs in ten for each of the first two groups, and 0.5 eV for the third. By those, the first misses. Without GeO₂'s values, whose miss led us to change Ge's PAW file, the first group was 0.29 eV (26.6%) off, and the first misses. 49 more measured values have no calculated one. A measured peak's assignment to a bonding is itself often inferred, and some were measured on another shell, as Ga's and Ge's 3d. As a test of the frozen core, HSE06's shifts between gas molecules were set against all-electron ΔSCF in PySCF: Hf 4f was, on average over 3 shifts, 0.29 eV (21%) too large. Each value is one atom's, in one small model, and atoms of one bonding differ by a few tenths of an eV in a glass. The core is frozen but for the hole."], "members": [{"member": "TiN(111) with 5.6 more O per nm²: N in place of O (built at O146), 1.5 Å outside the electrode's outer plane at interface 1: Hf159, bonded to the added N, with bonds to six O and one N", "note": "In r²SCAN, LAK and PBEsol the hole on Hf159 with the defect takes much of an electron from the metal, so its line is a well-screened state's, up to about 1 eV under the poorly screened one. In r²SCAN, LAK and PBEsol the hole on Hf159 in the clean stack takes much of an electron from the metal, so its line is a well-screened state's, up to about 1 eV under the poorly screened one.", "r²SCAN": -0.44, "LAK": -0.44, "PBEsol": -0.41}, {"member": "TiN(111): N in place of O (built at O355), 1.4 Å outside the electrode's outer plane at interface 2: Hf339, bonded to the added N, with bonds to five O and one N", "note": "In r²SCAN, LAK and PBEsol the hole on Hf339 with the defect takes much of an electron from the metal, so its line is a well-screened state's, up to about 1 eV under the poorly screened one. In r²SCAN, LAK and PBEsol the hole on Hf339 in the clean stack takes much of an electron from the metal, so its line is a well-screened state's, up to about 1 eV under the poorly screened one.", "r²SCAN": -0.19, "LAK": -0.18, "PBEsol": -0.19}, {"member": "W(001) with 6.0 more O per nm²: N in place of O (built at O250), 1.3 Å outside the electrode's outer plane at interface 2: Hf240, bonded to the added N, with bonds to six O and one N", "r²SCAN": -0.36, "LAK": -0.36, "PBEsol": -0.33}], "agreement": {"margin": 0.1, "all methods": {"on_each_member's_sign": {"agree": 3, "disagree": 0}, "on_each_pair's_order": {"agree": 2, "disagree": 0, "too_close_to_tell": 1}}, "LAK against r²SCAN": {"on_each_member's_sign": {"agree": 3, "disagree": 0}, "on_each_pair's_order": {"agree": 2, "disagree": 0, "too_close_to_tell": 1}, "mean_difference": 0.00333, "mean_absolute_difference_as_percent_of_the_mean_size": 1.0, "mean_absolute_difference_in_changes_between_members_as_percent_of_their_mean_size": 4.0}, "PBEsol against r²SCAN": {"on_each_member's_sign": {"agree": 3, "disagree": 0}, "on_each_pair's_order": {"agree": 2, "disagree": 0, "too_close_to_tell": 1}, "mean_difference": 0.02, "mean_absolute_difference_as_percent_of_the_mean_size": 6.1, "mean_absolute_difference_in_changes_between_members_as_percent_of_their_mean_size": 12.0}}}, {"quantity": "the added atom's N 1s binding energy from the Fermi level, in eV", "methods_and_checks": ["XPS binding energies by ΔSCF in VASP 6.6.1, with plane waves to 420 eV and PAW potentials, in the meta-GGA r²SCAN, the meta-GGA LAK and the GGA PBEsol, each self-consistent. A binding energy is the total energy with one core electron taken from one atom, less the ground state's, with the atoms held. The valence electrons relax about the hole. The hole is spherical and has no spin, and the other core electrons are frozen, so there are no multiplets, spin–orbit splittings, satellites or widths. The structures were relaxed beforehand in our DFT code's r²SCAN. The runs have the one k-point (¼, ¼, 0), 0.2 eV of Gaussian smearing and no spin. The electron goes to the Fermi level, so the cell stays neutral. The hole's periodic images are removed by this study's own model of a Gaussian charge between grounded plates, with the oxide's calculated optical permittivity. The metal's electrons screen the hole, partly on its own atom, whose gain is counted in the bands within about 1 eV of the Fermi level. Holes are made only in the metal and within about 5.5 Å of it, since in so small a cell a further one and its images can pull the oxide's conduction band down to the Fermi level. The defect has the lowest form that a search found near its site, from starts that were built by rule or proposed by learned potentials. It's named as it was built, and its bonds show what it became. Only a few of the added and near atoms have a hole. Most near ones were picked for a bond to an added atom or for the largest change of their potential in our DFT code, so they aren't typical. The Fermi level sets its charge. Its own images are removed by that model too, with the static permittivity and a charge that is fitted to the far atoms' levels. Each binding energy is calculated as a difference from the same line in a gas, and put on an absolute scale by the measured N 1s at 405.56 eV in NH₃ (as given in Huang, J. Chem. Theory Comput., 20, 7990, 2024). A shift uses no measured value. Against measurements, this study's HSE06 values (r²SCAN's at metals) were off on average by 0.32 eV (28.4%) in 55 shifts of atoms at interfaces or defects (with the right sign in 50 of the 51 of 0.3 eV or more), 0.33 eV (12.1%) in 16 shifts between layers (with the right sign in 16 of the 16 of 0.3 eV or more) and 0.42 eV (42% of a typical shift of 1 eV) in 38 lines counted from another element's or from a metal's Fermi level. Our marks are 25% with nine right signs in ten for each of the first two groups, and 0.5 eV for the third. By those, the first misses. Without GeO₂'s values, whose miss led us to change Ge's PAW file, the first group was 0.29 eV (26.6%) off, and the first misses. 49 more measured values have no calculated one. A measured peak's assignment to a bonding is itself often inferred, and some were measured on another shell, as Ga's and Ge's 3d. As a test of the frozen core, HSE06's shifts between gas molecules were set against all-electron ΔSCF in PySCF: N 1s was, on average over 5 shifts, 0.07 eV (2%) off. Each value is one atom's, in one small model, and atoms of one bonding differ by a few tenths of an eV in a glass. The core is frozen but for the hole."], "members": [{"member": "TiN(111) with 5.6 more O per nm²: N in place of O (built at O146), 1.5 Å outside the electrode's outer plane at interface 1: N375, added, with bonds to three Ti and two Hf", "r²SCAN": 397.24, "LAK": 397.19, "PBEsol": 397.43}, {"member": "TiN(111) with 5.6 more O per nm²: N in place of O (built at O351), 1.3 Å outside the electrode's outer plane at interface 2: N375, added, with bonds to three Ti and one Zr", "r²SCAN": 396.68, "LAK": 396.6, "PBEsol": 396.89}, {"member": "TiN(111): N in place of O (built at O355), 1.4 Å outside the electrode's outer plane at interface 2: N357, added, with bonds to three Ti and two Hf", "r²SCAN": 396.86, "LAK": 396.76, "PBEsol": 397.12}, {"member": "W(001) with 6.0 more O per nm²: N in place of O (built at O250), 1.3 Å outside the electrode's outer plane at interface 2: N275, added, with bonds to two W and one Hf", "r²SCAN": 396.06, "LAK": 395.92, "PBEsol": 396.4}, {"member": "W(001) with 6.0 more O per nm²: N in place of O (built at O83), in the electrode's outer plane at interface 1: N275, added, with bonds to four W", "note": "With the defect, N275 lies 2.3 Å from the site of O83, on which it was put; 8 bonds beyond the defect's own atoms have formed or broken, so the changes include a rearrangement of the stack.", "r²SCAN": 397.51, "LAK": 397.41, "PBEsol": 397.8}, {"member": "W(001): N in place of O (built at O258), 1.8 Å into the orthorhombic Hf₀.₅Zr₀.₅O₂ from the electrode's outer plane at interface 2: N259, added, with bonds to two Zr and one W", "r²SCAN": 396.09, "LAK": 396.0, "PBEsol": 396.35}], "agreement": {"margin": 0.1, "all methods": {"on_each_member's_sign": {"agree": 6, "disagree": 0}, "on_each_pair's_order": {"agree": 14, "disagree": 0, "too_close_to_tell": 1}}, "LAK against r²SCAN": {"on_each_member's_sign": {"agree": 6, "disagree": 0}, "on_each_pair's_order": {"agree": 14, "disagree": 0, "too_close_to_tell": 1}, "mean_difference": -0.0933, "mean_absolute_difference_as_percent_of_the_mean_size": 0.0, "mean_absolute_difference_in_changes_between_members_as_percent_of_their_mean_size": 4.8}, "PBEsol against r²SCAN": {"on_each_member's_sign": {"agree": 6, "disagree": 0}, "on_each_pair's_order": {"agree": 14, "disagree": 0, "too_close_to_tell": 1}, "mean_difference": 0.258, "mean_absolute_difference_as_percent_of_the_mean_size": 0.1, "mean_absolute_difference_in_changes_between_members_as_percent_of_their_mean_size": 9.1}}}, {"quantity": "the change that the defect makes in an atom's Ti 2p binding energy, in eV", "methods_and_checks": ["XPS binding energies by ΔSCF in VASP 6.6.1, with plane waves to 420 eV and PAW potentials, in the meta-GGA r²SCAN, the meta-GGA LAK and the GGA PBEsol, each self-consistent. A binding energy is the total energy with one core electron taken from one atom, less the ground state's, with the atoms held. The valence electrons relax about the hole. The hole is spherical and has no spin, and the other core electrons are frozen, so there are no multiplets, spin–orbit splittings, satellites or widths. The structures were relaxed beforehand in our DFT code's r²SCAN. The runs have the one k-point (¼, ¼, 0), 0.2 eV of Gaussian smearing and no spin. The electron goes to the Fermi level, so the cell stays neutral. The hole's periodic images are removed by this study's own model of a Gaussian charge between grounded plates, with the oxide's calculated optical permittivity. The metal's electrons screen the hole, partly on its own atom, whose gain is counted in the bands within about 1 eV of the Fermi level. Holes are made only in the metal and within about 5.5 Å of it, since in so small a cell a further one and its images can pull the oxide's conduction band down to the Fermi level. The defect has the lowest form that a search found near its site, from starts that were built by rule or proposed by learned potentials. It's named as it was built, and its bonds show what it became. Only a few of the added and near atoms have a hole. Most near ones were picked for a bond to an added atom or for the largest change of their potential in our DFT code, so they aren't typical. The Fermi level sets its charge. Its own images are removed by that model too, with the static permittivity and a charge that is fitted to the far atoms' levels. Each binding energy is calculated as a difference from the same line in a gas, and put on an absolute scale by the measured Ti 2p₃/₂ at 465.4 eV in TiCl₄ (as given in Kahk, Faraday Discuss., 236, 364, 2022). A shift uses no measured value. Against measurements, this study's HSE06 values (r²SCAN's at metals) were off on average by 0.32 eV (28.4%) in 55 shifts of atoms at interfaces or defects (with the right sign in 50 of the 51 of 0.3 eV or more), 0.33 eV (12.1%) in 16 shifts between layers (with the right sign in 16 of the 16 of 0.3 eV or more) and 0.42 eV (42% of a typical shift of 1 eV) in 38 lines counted from another element's or from a metal's Fermi level. Our marks are 25% with nine right signs in ten for each of the first two groups, and 0.5 eV for the third. By those, the first misses. Without GeO₂'s values, whose miss led us to change Ge's PAW file, the first group was 0.29 eV (26.6%) off, and the first misses. 49 more measured values have no calculated one. A measured peak's assignment to a bonding is itself often inferred, and some were measured on another shell, as Ga's and Ge's 3d. As a test of the frozen core, HSE06's shifts between gas molecules were set against all-electron ΔSCF in PySCF: Ti 2p was, in one shift, 0.29 eV (7%) too large. Each value is one atom's, in one small model, and atoms of one bonding differ by a few tenths of an eV in a glass. The core is frozen but for the hole."], "members": [{"member": "TiN(111) with 5.6 more O per nm²: N in place of O (built at O146), 1.5 Å outside the electrode's outer plane at interface 1: Ti127, bonded to the added N, with bonds to four N and two O", "r²SCAN": -0.02, "LAK": -0.01, "PBEsol": -0.04}, {"member": "TiN(111) with 5.6 more O per nm²: N in place of O (built at O351), 1.3 Å outside the electrode's outer plane at interface 2: Ti12, bonded to the added N, with bonds to four N and two O", "r²SCAN": 0.01, "LAK": 0.02, "PBEsol": 0.0}, {"member": "TiN(111): N in place of O (built at O355), 1.4 Å outside the electrode's outer plane at interface 2: Ti1, bonded to the added N, with bonds to four N and one O", "r²SCAN": 0.0, "LAK": 0.01, "PBEsol": -0.02}], "agreement": {"margin": 0.1, "all methods": {"on_each_member's_sign": {"agree": 0, "disagree": 0, "too_close_to_tell": 3}, "on_each_pair's_order": {"agree": 0, "disagree": 0, "too_close_to_tell": 3}}, "LAK against r²SCAN": {"on_each_member's_sign": {"agree": 0, "disagree": 0, "too_close_to_tell": 3}, "on_each_pair's_order": {"agree": 0, "disagree": 0, "too_close_to_tell": 3}, "mean_difference": 0.01, "mean_absolute_difference_as_percent_of_the_mean_size": null, "mean_absolute_difference_in_changes_between_members_as_percent_of_their_mean_size": null}, "PBEsol against r²SCAN": {"on_each_member's_sign": {"agree": 0, "disagree": 0, "too_close_to_tell": 3}, "on_each_pair's_order": {"agree": 0, "disagree": 0, "too_close_to_tell": 3}, "mean_difference": -0.0167, "mean_absolute_difference_as_percent_of_the_mean_size": null, "mean_absolute_difference_in_changes_between_members_as_percent_of_their_mean_size": null}}}, {"quantity": "the change that the defect makes in an atom's O 1s binding energy, in eV", "methods_and_checks": ["XPS binding energies by ΔSCF in VASP 6.6.1, with plane waves to 420 eV and PAW potentials, in the meta-GGA r²SCAN, the meta-GGA LAK and the GGA PBEsol, each self-consistent. A binding energy is the total energy with one core electron taken from one atom, less the ground state's, with the atoms held. The valence electrons relax about the hole. The hole is spherical and has no spin, and the other core electrons are frozen, so there are no multiplets, spin–orbit splittings, satellites or widths. The structures were relaxed beforehand in our DFT code's r²SCAN. The runs have the one k-point (¼, ¼, 0), 0.2 eV of Gaussian smearing and no spin. The electron goes to the Fermi level, so the cell stays neutral. The hole's periodic images are removed by this study's own model of a Gaussian charge between grounded plates, with the oxide's calculated optical permittivity. The metal's electrons screen the hole, partly on its own atom, whose gain is counted in the bands within about 1 eV of the Fermi level. Holes are made only in the metal and within about 5.5 Å of it, since in so small a cell a further one and its images can pull the oxide's conduction band down to the Fermi level. The defect has the lowest form that a search found near its site, from starts that were built by rule or proposed by learned potentials. It's named as it was built, and its bonds show what it became. Only a few of the added and near atoms have a hole. Most near ones were picked for a bond to an added atom or for the largest change of their potential in our DFT code, so they aren't typical. The Fermi level sets its charge. Its own images are removed by that model too, with the static permittivity and a charge that is fitted to the far atoms' levels. Each binding energy is calculated as a difference from the same line in a gas, and put on an absolute scale by the measured O 1s at 539.9 eV in H₂O (as given in Huang, J. Chem. Theory Comput., 20, 7990, 2024). A shift uses no measured value. Against measurements, this study's HSE06 values (r²SCAN's at metals) were off on average by 0.32 eV (28.4%) in 55 shifts of atoms at interfaces or defects (with the right sign in 50 of the 51 of 0.3 eV or more), 0.33 eV (12.1%) in 16 shifts between layers (with the right sign in 16 of the 16 of 0.3 eV or more) and 0.42 eV (42% of a typical shift of 1 eV) in 38 lines counted from another element's or from a metal's Fermi level. Our marks are 25% with nine right signs in ten for each of the first two groups, and 0.5 eV for the third. By those, the first misses. Without GeO₂'s values, whose miss led us to change Ge's PAW file, the first group was 0.29 eV (26.6%) off, and the first misses. 49 more measured values have no calculated one. A measured peak's assignment to a bonding is itself often inferred, and some were measured on another shell, as Ga's and Ge's 3d. Of the shifts in the first two groups, O's 12 were 0.50 eV (32.1%) off. As a test of the frozen core, HSE06's shifts between gas molecules were set against all-electron ΔSCF in PySCF: O 1s was, on average over 15 shifts, 0.02 eV (1%) off. Each value is one atom's, in one small model, and atoms of one bonding differ by a few tenths of an eV in a glass. The core is frozen but for the hole."], "members": [{"member": "TiN(111) with 5.6 more O per nm²: N in place of O (built at O351), 1.3 Å outside the electrode's outer plane at interface 2: O355, 3.0 Å from the defect's centre, with bonds to three Ti and two Zr", "r²SCAN": -0.09, "LAK": -0.08, "PBEsol": -0.09}, {"member": "W(001) with 6.0 more O per nm²: N in place of O (built at O250), 1.3 Å outside the electrode's outer plane at interface 2: O270, 2.9 Å from the defect's centre, with bonds to two W and one Hf", "r²SCAN": -0.13, "LAK": -0.14, "PBEsol": -0.12}, {"member": "W(001) with 6.0 more O per nm²: N in place of O (built at O83), in the electrode's outer plane at interface 1: O85, 3.1 Å from the defect's centre, with bonds to two Zr and one W", "note": "With the defect, N275 lies 2.3 Å from the site of O83, on which it was put; 8 bonds beyond the defect's own atoms have formed or broken, so the changes include a rearrangement of the stack.", "r²SCAN": 0.7, "LAK": 0.73, "PBEsol": 0.6}, {"member": "W(001): N in place of O (built at O258), 1.8 Å into the orthorhombic Hf₀.₅Zr₀.₅O₂ from the electrode's outer plane at interface 2: O235, 2.8 Å from the defect's centre, with bonds to one Hf and one Zr", "r²SCAN": 0.32, "LAK": 0.35, "PBEsol": 0.29}], "agreement": {"margin": 0.1, "all methods": {"on_each_member's_sign": {"agree": 3, "disagree": 0, "too_close_to_tell": 1}, "on_each_pair's_order": {"agree": 5, "disagree": 0, "too_close_to_tell": 1}}, "LAK against r²SCAN": {"on_each_member's_sign": {"agree": 3, "disagree": 0, "too_close_to_tell": 1}, "on_each_pair's_order": {"agree": 5, "disagree": 0, "too_close_to_tell": 1}, "mean_difference": 0.015, "mean_absolute_difference_as_percent_of_the_mean_size": 6.5, "mean_absolute_difference_in_changes_between_members_as_percent_of_their_mean_size": 4.8}, "PBEsol against r²SCAN": {"on_each_member's_sign": {"agree": 3, "disagree": 0, "too_close_to_tell": 1}, "on_each_pair's_order": {"agree": 5, "disagree": 0, "too_close_to_tell": 1}, "mean_difference": -0.03, "mean_absolute_difference_as_percent_of_the_mean_size": 11.3, "mean_absolute_difference_in_changes_between_members_as_percent_of_their_mean_size": 12.4}}}, {"quantity": "the change that the defect makes in an atom's Zr 3d binding energy, in eV", "methods_and_checks": ["XPS binding energies by ΔSCF in VASP 6.6.1, with plane waves to 420 eV and PAW potentials, in the meta-GGA r²SCAN, the meta-GGA LAK and the GGA PBEsol, each self-consistent. A binding energy is the total energy with one core electron taken from one atom, less the ground state's, with the atoms held. The valence electrons relax about the hole. The hole is spherical and has no spin, and the other core electrons are frozen, so there are no multiplets, spin–orbit splittings, satellites or widths. The structures were relaxed beforehand in our DFT code's r²SCAN. The runs have the one k-point (¼, ¼, 0), 0.2 eV of Gaussian smearing and no spin. The electron goes to the Fermi level, so the cell stays neutral. The hole's periodic images are removed by this study's own model of a Gaussian charge between grounded plates, with the oxide's calculated optical permittivity. The metal's electrons screen the hole, partly on its own atom, whose gain is counted in the bands within about 1 eV of the Fermi level. Holes are made only in the metal and within about 5.5 Å of it, since in so small a cell a further one and its images can pull the oxide's conduction band down to the Fermi level. The defect has the lowest form that a search found near its site, from starts that were built by rule or proposed by learned potentials. It's named as it was built, and its bonds show what it became. Only a few of the added and near atoms have a hole. Most near ones were picked for a bond to an added atom or for the largest change of their potential in our DFT code, so they aren't typical. The Fermi level sets its charge. Its own images are removed by that model too, with the static permittivity and a charge that is fitted to the far atoms' levels. Each binding energy is calculated as a difference from the same line in a gas. A shift uses no measured value. Against measurements, this study's HSE06 values (r²SCAN's at metals) were off on average by 0.32 eV (28.4%) in 55 shifts of atoms at interfaces or defects (with the right sign in 50 of the 51 of 0.3 eV or more), 0.33 eV (12.1%) in 16 shifts between layers (with the right sign in 16 of the 16 of 0.3 eV or more) and 0.42 eV (42% of a typical shift of 1 eV) in 38 lines counted from another element's or from a metal's Fermi level. Our marks are 25% with nine right signs in ten for each of the first two groups, and 0.5 eV for the third. By those, the first misses. Without GeO₂'s values, whose miss led us to change Ge's PAW file, the first group was 0.29 eV (26.6%) off, and the first misses. 49 more measured values have no calculated one. A measured peak's assignment to a bonding is itself often inferred, and some were measured on another shell, as Ga's and Ge's 3d. As a test of the frozen core, HSE06's shifts between gas molecules were set against all-electron ΔSCF in PySCF: Zr 3d was, in one shift, 0.09 eV (4%) too large. Each value is one atom's, in one small model, and atoms of one bonding differ by a few tenths of an eV in a glass. The core is frozen but for the hole."], "members": [{"member": "TiN(111) with 5.6 more O per nm²: N in place of O (built at O351), 1.3 Å outside the electrode's outer plane at interface 2: Zr339, bonded to the added N, with bonds to six O and one N", "note": "In r²SCAN and PBEsol the hole on Zr339 with the defect takes much of an electron from the metal, so its line is a well-screened state's, up to about 1 eV under the poorly screened one. In LAK and PBEsol the hole on Zr339 in the clean stack takes much of an electron from the metal, so its line is a well-screened state's, up to about 1 eV under the poorly screened one.", "PBEsol": -0.37}, {"member": "W(001) with 6.0 more O per nm²: N in place of O (built at O83), in the electrode's outer plane at interface 1: Zr94, 3.5 Å from the defect's centre, with bonds to six O", "note": "With the defect, N275 lies 2.3 Å from the site of O83, on which it was put; 8 bonds beyond the defect's own atoms have formed or broken, so the changes include a rearrangement of the stack. In r²SCAN, LAK and PBEsol the hole on Zr94 with the defect takes much of an electron from the metal, so its line is a well-screened state's, up to about 1 eV under the poorly screened one. In r²SCAN, LAK and PBEsol the hole on Zr94 in the clean stack takes much of an electron from the metal, so its line is a well-screened state's, up to about 1 eV under the poorly screened one.", "r²SCAN": 0.04, "LAK": -0.02, "PBEsol": 0.07}, {"member": "W(001): N in place of O (built at O258), 1.8 Å into the orthorhombic Hf₀.₅Zr₀.₅O₂ from the electrode's outer plane at interface 2: Zr245, bonded to the added N, with bonds to four O and one N", "note": "In r²SCAN, LAK and PBEsol the hole on Zr245 with the defect takes much of an electron from the metal, so its line is a well-screened state's, up to about 1 eV under the poorly screened one. In r²SCAN, LAK and PBEsol the hole on Zr245 in the clean stack takes much of an electron from the metal, so its line is a well-screened state's, up to about 1 eV under the poorly screened one.", "r²SCAN": 0.46, "LAK": 0.53, "PBEsol": 0.35}], "agreement": {"margin": 0.1, "all methods": {"on_each_member's_sign": {"agree": 1, "disagree": 0, "too_close_to_tell": 1}, "on_each_pair's_order": {"agree": 1, "disagree": 0}}, "r²SCAN against PBEsol": {"on_each_member's_sign": {"agree": 1, "disagree": 0, "too_close_to_tell": 1}, "on_each_pair's_order": {"agree": 1, "disagree": 0}, "mean_difference": 0.04, "mean_absolute_difference_as_percent_of_the_mean_size": 33.3, "mean_absolute_difference_in_changes_between_members_as_percent_of_their_mean_size": 50.0}, "LAK against PBEsol": {"on_each_member's_sign": {"agree": 1, "disagree": 0, "too_close_to_tell": 1}, "on_each_pair's_order": {"agree": 1, "disagree": 0}, "mean_difference": 0.045, "mean_absolute_difference_as_percent_of_the_mean_size": 64.3, "mean_absolute_difference_in_changes_between_members_as_percent_of_their_mean_size": 96.4}}}, {"quantity": "the change that the defect makes in an atom's W 4f binding energy, in eV", "methods_and_checks": ["XPS binding energies by ΔSCF in VASP 6.6.1, with plane waves to 420 eV and PAW potentials, in the meta-GGA r²SCAN, the meta-GGA LAK and the GGA PBEsol, each self-consistent. A binding energy is the total energy with one core electron taken from one atom, less the ground state's, with the atoms held. The valence electrons relax about the hole. The hole is spherical and has no spin, and the other core electrons are frozen, so there are no multiplets, spin–orbit splittings, satellites or widths. The structures were relaxed beforehand in our DFT code's r²SCAN. The runs have the one k-point (¼, ¼, 0), 0.2 eV of Gaussian smearing and no spin. The electron goes to the Fermi level, so the cell stays neutral. The hole's periodic images are removed by this study's own model of a Gaussian charge between grounded plates, with the oxide's calculated optical permittivity. The metal's electrons screen the hole, partly on its own atom, whose gain is counted in the bands within about 1 eV of the Fermi level. Holes are made only in the metal and within about 5.5 Å of it, since in so small a cell a further one and its images can pull the oxide's conduction band down to the Fermi level. The defect has the lowest form that a search found near its site, from starts that were built by rule or proposed by learned potentials. It's named as it was built, and its bonds show what it became. Only a few of the added and near atoms have a hole. Most near ones were picked for a bond to an added atom or for the largest change of their potential in our DFT code, so they aren't typical. The Fermi level sets its charge. Its own images are removed by that model too, with the static permittivity and a charge that is fitted to the far atoms' levels. Each binding energy is calculated as a difference from the same line in a gas, and put on an absolute scale by the measured W 4f₇/₂ at 37.92 eV in W(CO)₆ (as given in Chen, Lawrence Berkeley Laboratory preprint LBL-11443, 1980). A shift uses no measured value. Against measurements, this study's HSE06 values (r²SCAN's at metals) were off on average by 0.32 eV (28.4%) in 55 shifts of atoms at interfaces or defects (with the right sign in 50 of the 51 of 0.3 eV or more), 0.33 eV (12.1%) in 16 shifts between layers (with the right sign in 16 of the 16 of 0.3 eV or more) and 0.42 eV (42% of a typical shift of 1 eV) in 38 lines counted from another element's or from a metal's Fermi level. Our marks are 25% with nine right signs in ten for each of the first two groups, and 0.5 eV for the third. By those, the first misses. Without GeO₂'s values, whose miss led us to change Ge's PAW file, the first group was 0.29 eV (26.6%) off, and the first misses. 49 more measured values have no calculated one. A measured peak's assignment to a bonding is itself often inferred, and some were measured on another shell, as Ga's and Ge's 3d. Of the shifts in the first two groups, W's 3 were 0.08 eV (22%) off, too small. As a test of the frozen core, HSE06's shifts between gas molecules were set against all-electron ΔSCF in PySCF: W 4f was, in one shift, 0.20 eV (5%) too large. Each value is one atom's, in one small model, and atoms of one bonding differ by a few tenths of an eV in a glass. The core is frozen but for the hole."], "members": [{"member": "W(001) with 6.0 more O per nm²: N in place of O (built at O250), 1.3 Å outside the electrode's outer plane at interface 2: W5, bonded to the added N, with bonds to six W, one N and one O", "r²SCAN": -0.1, "LAK": -0.09, "PBEsol": -0.1}, {"member": "W(001) with 6.0 more O per nm²: N in place of O (built at O83), in the electrode's outer plane at interface 1: W67, bonded to the added N, with bonds to six W, one N and one O", "note": "With the defect, N275 lies 2.3 Å from the site of O83, on which it was put; 8 bonds beyond the defect's own atoms have formed or broken, so the changes include a rearrangement of the stack.", "r²SCAN": -0.2, "LAK": -0.18, "PBEsol": -0.25}, {"member": "W(001): N in place of O (built at O258), 1.8 Å into the orthorhombic Hf₀.₅Zr₀.₅O₂ from the electrode's outer plane at interface 2: W1, bonded to the added N, with bonds to nine W and one N", "r²SCAN": 0.17, "LAK": 0.18, "PBEsol": 0.13}], "agreement": {"margin": 0.1, "all methods": {"on_each_member's_sign": {"agree": 2, "disagree": 0, "too_close_to_tell": 1}, "on_each_pair's_order": {"agree": 2, "disagree": 0, "too_close_to_tell": 1}}, "LAK against r²SCAN": {"on_each_member's_sign": {"agree": 2, "disagree": 0, "too_close_to_tell": 1}, "on_each_pair's_order": {"agree": 2, "disagree": 0, "too_close_to_tell": 1}, "mean_difference": 0.0133, "mean_absolute_difference_as_percent_of_the_mean_size": 8.5, "mean_absolute_difference_in_changes_between_members_as_percent_of_their_mean_size": 2.7}, "PBEsol against r²SCAN": {"on_each_member's_sign": {"agree": 2, "disagree": 0, "too_close_to_tell": 1}, "on_each_pair's_order": {"agree": 2, "disagree": 0, "too_close_to_tell": 1}, "mean_difference": -0.03, "mean_absolute_difference_as_percent_of_the_mean_size": 19.1, "mean_absolute_difference_in_changes_between_members_as_percent_of_their_mean_size": 13.5}}}]}